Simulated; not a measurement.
{"formula": "Ti3Cu2Au", "space_group": "P4mm", "property": "magnetic moments under pressure", "method": {"name": "r²SCAN, from cells of slightly less and more volume with the shape and atoms relaxed, at 0 K", "program": "dft", "known_error": "In our tests of r²SCAN on three strongly magnetic metals, the net moment's fall with pressure was within 12% of the measured one in two of them, but three times too small in YFe₂, and in 29 crystals whose d ln m/d ln V was 1 or more, another meta-GGA found no magnetic order in half, and typically differed by a factor of two in the rest."}, "notes": ["The values leave out spin–orbit coupling.", "The remaining notes are on the crystal's structure and ground state.", "r²SCAN can give a metal moments that are too large, or that the real one lacks, and can choose the wrong order."], "caution": "The crystal's structure or ground state is in some doubt; see the notes after the results.", "structure": {"cell": {"a": 3.166, "c": 9.082}, "sites": [["Ti", "1a", 0, 0, 0], ["Ti", "1a", 0, 0, 0.3305], ["Ti", "1b", 0.5, 0.5, 0.5164], ["Cu", "1a", 0, 0, 0.6672], ["Cu", "1b", 0.5, 0.5, 0.1688], ["Au", "1b", 0.5, 0.5, 0.8313]], "relaxed_in": "r²SCAN", "starting_structure": "a calculated one from the Open Quantum Materials Database"}, "values": {"log_moment_slope_with_log_volume": 1.93, "hydrostatic_bulk_modulus_GPa": 144}, "ground_state": {"method": "r²SCAN", "program": "dft", "energy_above_hull_meV_per_atom": 80, "magnetic_order": "antiferromagnetic", "kind_of_order_is_decided_in_this_method": false}, "notes_on_the_results": {"notes": ["With 2% less and more volume (steps of 0.02 in ln V), and the shape and atoms relaxed, in the same magnetic order, the pressure changes by +3.02 and −2.76 GPa, which is a bulk modulus of 144 GPa. Each 1% of volume changes a by 0.32% and c by 0.36%.", "The integral of the spin density's size, which is 0.14 μB per atom, changes by −3.64% when squeezed and by +4.08% when stretched, so d ln m/d ln V is 1.93.", "The remaining notes are on the crystal's structure and ground state.", "The magnetic order is undecided, since the lowest states are too close to rank with confidence."]}, "run_times": {"this_property": ["r²SCAN relaxation in a fixed cell, 7 runs (12 atoms, 484 k-points, spin-polarised): from 17 s (2 steps) to 78 s (3 steps) on 16 vCPUs, summing to 3.9 min."]}}